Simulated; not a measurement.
{"formula": "CaTi4(PO4)6", "space_group": "R-3", "property": "lattice thermal conductivity", "of": {"temperature_K": 600}, "method": {"name": "the phonons' Boltzmann equation with three-phonon, four-phonon and isotope scattering, and wave-like tunnelling between branches, on forces from r²SCAN", "program": "The DFT code, phono3py 4.13 and FourPhonon 1.3, with our own scripts for the force constants", "known_error": "In our tests near 300 K, some in PBEsol, crystals that were too anharmonic for this method or had imaginary modes came out at 0.3 to 4 times the measured value."}, "notes": ["The crystal is taken as perfectly ordered, and any mixing of its elements on one kind of site, as in a solid solution, would usually lower the conductivity, and greatly if their masses differ widely.", "An element's sites are numbered in the order in which the structure lists them.", "Wavevectors q are in the reciprocal axes of the conventional cell.", "The remaining notes are on the crystal's structure and ground state.", "In a wide-gap oxide of Ti, V, Nb, Ta, Mo or W, the gap in r²SCAN is typically 0 to 15% below the measured edge of absorption, by our tests."], "caution": "Some of these results are doubtful; see the notes after them.", "structure": {"cell": {"a": 8.402, "c": 22.045}, "sites": [["Ca", "3a", 0, 0, 0], ["Ti", "6c", 0, 0, 0.1479], ["Ti", "6c", 0, 0, 0.3583], ["P", "18f", 0.0055, 0.2873, 0.7477], ["O", "18f", 0.0015, 0.812, 0.1929], ["O", "18f", -0.0089, 0.8171, 0.9135], ["O", "18f", 0.0666, 0.2134, 0.6949], ["O", "18f", 0.0672, 0.2165, 0.4047]], "relaxed_in": "r²SCAN", "starting_structure": "a calculated one from the Materials Project"}, "values": {"conductivity_W_per_m_K": null}, "ground_state": {"method": "r²SCAN", "program": "dft", "energy_above_hull_meV_per_atom": 0, "magnetic_order": "none"}, "notes_on_the_results": {"notes": ["The conductivity isn't settled, since at 600 K the calculated widths of its phonons are on average 9.6% of their frequencies, and we trust this perturbation theory only up to 8%. Without four-phonon scattering, whose calculated rates are unsure once they are so high, the mean width would be 5.1%. The fitted force constants give no imaginary phonon.", "The solution itself came to 1.41 W/(m K), as a mean over directions. That and the figures below may be far off, and count as no values. In our tests, crystals that were too anharmonic mostly came out at 0.4 to 0.9 times their measured conductivities, but CuI at 4 times. The force constants were fitted to the forces in 48 randomly displaced supercells, with Born charges found by perturbation theory with r²SCAN.", "By direction, the solution came to 1.43 W/(m K) in the plane of a and b, and 1.36 along c.", "The heat capacity is 2.78 MJ/(m³ K). In displacements as large as classical thermal motion's, the cubic forces are 18% of the harmonic ones. The strongest bonds set that figure, which says little of a loosely held atom. Over all the modes, most of which carry little heat, the phonons' widths are on average 9.6% of their frequencies, and would be 5.1% without four-phonon scattering. Four-phonon collisions make 33% of the scattering of those that carry the heat.", "Half of the heat is carried by phonons below 110 cm⁻¹, and nine tenths below 424, in a spectrum that reaches 1233 and whose widest gap runs from 677 to 963. Half is carried by free paths of over 0.77 nm, in modes that hold 2.8% of the heat capacity. Half is carried by phonons that are faster than 2.1 km/s, and half by those that live longer than 0.40 ps. These medians follow whichever modes still carry the heat, so more scattering can raise them.", "By frequency, in steps of 100 cm⁻¹ from zero, the shares of the heat are 47, 23, 11, 5, 8 and 2%, with 3% above 600. By branch, counted from the lowest at each wavevector, the first 6 carry 14, 17, 4, 4, 4 and 2%, and the other 99 together 54%.", "These are the 8 modes with the largest shares of the heat on this mesh of 225 wavevectors, each with its number of equivalent wavevectors, its frequency, speed and lifetime, and their joint share: branch 2 at q = (1/5, 0, 0), ×6, 41 cm⁻¹, 4.5 km/s, 3.4 ps, 9.1%; branch 1 at q = (1/5, 0, 0), ×6, 39 cm⁻¹, 4.0 km/s, 2.4 ps, 5.2%; branch 1 at q = (0, 0, 1/3), ×2, 24 cm⁻¹, 4.5 km/s, 8.1 ps, 3.8%; branch 2 at q = (0, 0, 1/3), ×2, 24 cm⁻¹, 4.5 km/s, 8.1 ps, 3.8%; branch 1 at q = (0, 1/5, 1/3), ×6, 36 cm⁻¹, 3.4 km/s, 2.0 ps, 2.5%; branch 1 at q = (1/5, 0, 1/3), ×6, 40 cm⁻¹, 3.9 km/s, 1.0 ps, 1.7%; branch 3 at q = (0, 0, 1/3), ×2, 38 cm⁻¹, 7.3 km/s, 1.4 ps, 1.6%; branch 2 at q = (0, 1/5, 1/3), ×6, 42 cm⁻¹, 3.5 km/s, 1.1 ps, 1.5%. The modes nearest Γ also stand for the longer waves that the mesh misses, so their shares, and those of the lowest frequencies, depend on the mesh. The four-phonon rates are sampled at random, so the lifetime and share of a mode that is scattered mostly that way can be far off.", "It would be 22% higher without four-phonon scattering, the same with one isotope of each element, and the same by relaxation times. Tunnelling between modes gives 73% of it, or 1.0 W/(m K), which is left out of the shares of the heat above. Our own correction for the longest sound waves, which phono3py's mesh samples poorly, gives 3% of the conductivity. In grains of 100 nm, whose walls scatter every phonon, it is 1.39 W/(m K), or 99% as much. Of the heat in those grains, tunnelling aside, half is carried below 123 cm⁻¹ and nine tenths below 429, and the lowest three branches carry 32%. With the bulk crystal's tunnelling, the conductivity within such a grain is 1.42 W/(m K) along a, 1.42 along b and 1.34 along c. Tunnelling isn't calculated again for the mean values without four-phonon scattering, with one isotope of each element and in grains, but is held at 1.0 W/(m K).", "By the fitted force constants, the lowest optical mode at Γ is 72 cm⁻¹, with 91% of its kinetic energy on O (44% on O3 and 24% on O4); and the lowest mode of the waves that double the cell, at q = (1/2, 0, 1/2), is 39 cm⁻¹, with 69% of its kinetic energy on O (33% on O3 and 16% on O1) and 22% on Ca. Under 40 cm⁻¹ the fit can be off by tens of cm⁻¹, and can hide a weak instability.", "At 600 K its phonons are strongly damped. Heat then also shifts their frequencies, which is left out, and can change the value by a third or more.", "A separate calculation of its harmonic spectrum, by frozen waves, found no imaginary mode at its own wavevectors."]}, "run_times": {"this_property": ["Drawing of randomly displaced supercells: 4 s on 4 vCPUs (AMD EPYC).", "r²SCAN single point, 52 runs: from 9 s (105 atoms, 2 k-points) to 39 s (175 atoms, 4 k-points) on 16 vCPUs (AMD EPYC), summing to 19 min.", "r²SCAN DFPT permittivity and Born charges with their ground state (35 atoms, 25 k-points, further k-points of its own for the field's response): 28 s on 16 vCPUs (AMD EPYC).", "phono3py and FourPhonon, phonon Boltzmann transport with three-phonon scattering and randomly sampled four-phonon processes, after a fit of force constants to given forces (35 atoms, 225 three-phonon q-points): 8.7 min on 16 vCPUs (Intel Xeon).", "Together these used 7.4 vCPU-hours."]}}